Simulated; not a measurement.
{"material": "Pt on Ga₂AsP(110)", "family": "semiconductors under one contact", "design": {"semiconductor": "Ga2AsP", "face": "(110)", "contact": "Pt"}, "name": "Pt on Ga₂AsP(110)", "semiconductor": "Ga2AsP", "semiconductor_face": "(110)", "contact": "Pt", "contact_structure": "fcc", "contact_space_group": "Fm-3m", "spin": "none, so any magnetic order is left out", "terminating_element": null, "segregated_element": null, "method": "Periodic cells of alternating semiconductor and contact, each with two interfaces and its own orientation of the contact, which takes the strain. The learned potential PET-MAD chose each cell's endings and arrangement. Our DFT code then relaxed all but the semiconductor's middle in r²SCAN (PAW, 480 eV). A barrier joins r²SCAN's Fermi level to the bulk's HSE06 band edges through the electrostatic potential in that middle, with spin–orbit coupling in the valence edge. It and the interface energy are means of the cell's two interfaces. The interface energy is against the bulk semiconductor and the strained contact, whose strain energy is the learned potential's, at the chemical potentials given, which are in the middle of any range that is left free, and against the pure element for any added atoms. That with no reservoir has each cell at the potentials that favour it least, of those that the two crystals allow with the difference between the two mixed elements held as given. A relaxation has settled once its forces are under 0.12 eV/Å and the next step promises under 0.03 eV, or once they are under 0.35 eV/Å and two steps have gained under 0.03 eV.", "check_against_measurements": {"summary": "The calculated electron barriers were compared with 84 published values, for cleanly laid metals and a few silicides on 16 semiconductors, and their difference between two semiconductors under one contact was 0.42 eV off (root mean square), or 0.38 eV without two partly finished cases. Diamond, SiC, GaN and ZnO were then set aside, as their barriers had been 0.6 to 1.2 eV off in separate checks of changing the contact, and on the other eleven it was 0.30 eV off, against 0.58 eV for predicting none, with barriers that were 0.16 eV too low on average, and nearly 0.4 eV on ZnS, ZnTe and CdTe. The difference between two contacts on one III–V crystal was worse than predicting none, and so was that between two nitrides or other such compounds on Si or Ge. On Ge, counting a later comparison, six of the seven contacts that were calculated under 0.35 eV measure 0.49 to 0.60. The ordered alloys, InAs, GaSb, AlSb, AlP, BP, BAs, BeTe, CdSe, the polar faces of CdS, compound contacts on any of these but Si and Ge, hole barriers, interface energies and the effect of changing the face are unchecked.", "properties": {"electron barrier": {"bar": "missed, with an error in a change of 0.42 eV, against a bar of 0.40 and 1.50 for predicting no change, once two partly finished cases are counted", "least_change_taken_as_resolved": "0.45 eV"}}, "failed": {"a barrier's change between two contacts on one III–V crystal": "an error in a change of 0.22 eV, against a bar of 0.40 and 0.17 for predicting no change", "a barrier's change between two nitrides or other such compounds on Si or Ge": "an error in a change of 0.36 eV, against a bar of 0.40 and 0.26 for predicting no change"}}, "notes": ["arsenic's chemical potential is against its layers as r²SCAN relaxed them, which lie much further apart than in grey arsenic", "every interface is clean and at 0 K; the search lets the outer 3 to 4 Å of each crystal mix, which for a reactive metal can take up most or all of the contact, as that may be only 11 Å thick", "the search is short and can miss the lowest arrangement, and the barriers have no image lowering or band bending", "the k-mesh is shifted to leave out the zone's centre, so states at a band's very edge aren't sampled; a negative barrier means that the Fermi level lies in the band, and its size is rough", "VASP supplied the band edges' small steps from the k-mesh to the true extrema, and the spin–orbit shift", "the two mixed elements' chemical potentials differ as the energies of formation of GaAs and GaP do, or as nearly as the contact allows", "Ga₂AsP is an ordered crystal, which stands for the alloy with equal parts"], "caution": "Some of these results are doubtful; see the notes after them.", "electron_barrier_eV": 1.17, "hole_barrier_eV": 0.64, "hse06_band_gap_eV": 1.81, "interface_energy_J_per_m2": -0.9, "interface_energy_with_no_reservoir_J_per_m2": -0.81, "values_are": "means over the cells", "cells_without_a_result": 0, "barrier_standard_error_eV": 0.08, "barrier_standard_error_is": "from the 0.14 eV by which such a contact's cells usually scatter", "chemical_potentials_against_the_elements_eV": {"Ga": -0.44, "As": -0.44, "P": -0.59, "Pt": 0.0}, "cells": [{"contact_face": "(110)", "contact_strains_percent": [-0.2, -0.2], "area_angstrom2": 65.6, "formula": "As21Ga46P24Pt52", "electron_barrier_eV": 1.22, "hole_barrier_eV": 0.59, "interface_energy_J_per_m2": -1.07, "rough_electron_barriers_at_the_semiconductors_upper_and_lower_faces_from_the_field_in_its_middle_eV": [1.32, 1.12], "k_mesh": [4, 4, 1], "largest_force_eV_per_angstrom": 0.106, "relaxation_settled": true, "thickest_mixed_layer_angstrom": 6.9, "contact_atoms": 52, "contact_atoms_over_3.6_angstrom_from_the_semiconductors": 5, "structure_from_the_learned_potential": {"lattice_angstrom": [[3.93, 5.561, 0.0], [-7.861, 5.561, 0.0], [-3.375, 1.738, 41.282]], "species": ["Ga", "Pt", "Pt", "Pt", "Pt", "Pt", "Pt", "Pt", "Pt", "P", "Pt", "P", "Pt", "Ga", "Ga", "Pt", "P", "Pt", "Pt", "Pt", "Pt", "Pt", "Pt", "Ga", "Ga", "As", "Ga", "As", "As", "P", "P", "P", "Ga", "Ga", "Ga", "Ga", "Ga", "Ga", "As", "As", "As", "Ga", "P", "Ga", "P", "Ga", "P", "As", "Ga", "As", "Ga", "As", "Ga", "Ga", "P", "Ga", "P", "Ga", "P", "As", "Ga", "As", "Ga", "As", "Ga", "Ga", "P", "Ga", "P", "Ga", "P", "As", "Ga", "As", "Ga", "As", "Ga", "Ga", "P", "Ga", "P", "Ga", "P", "As", "As", "As", "Ga", "Ga", "Ga", "Ga", "Ga", "P", "P", "Ga", "P", "As", "Pt", "As", "Pt", "Pt", "As", "Ga", "Pt", "Ga", "Pt", "Pt", "Ga", "Pt", "Pt", "Pt", "Pt", "Ga", "P", "P", "P", "Pt", "Pt", "Pt", "Ga", "Pt", "Pt", "Pt", "Pt", "Ga", "Ga", "Pt", "Pt", "Pt", "Pt", "Pt", "Pt", "Pt", "Pt", "Pt", "Pt", "Pt", "Pt", "Pt", "Pt", "Pt", "Pt", "Pt", "Pt"], "cartesian_positions_angstrom": [[-1.271, 5.28, -17.993], [1.367, 6.284, -17.459], [-2.501, 9.046, -17.722], [-3.767, 4.53, -17.638], [-5.208, 8.19, -17.523], [0.038, 1.887, -17.419], [-0.955, 6.926, -16.159], [-5.647, 5.894, -16.058], [-4.364, 10.526, -16.329], [-1.635, 1.861, -15.688], [-0.866, 4.074, -15.712], [-1.83, 9.097, -15.564], [-3.496, 3.341, -14.988], [-3.007, 5.755, -15.523], [1.569, 3.809, -15.405], [-3.834, 8.096, -15.06], [-6.559, 6.583, -14.086], [0.076, 6.545, -13.6], [0.306, 2.905, -13.298], [2.941, 6.052, -13.866], [-4.419, 6.079, -13.271], [-1.946, 9.199, -13.19], [-2.002, 4.566, -13.025], [-2.221, 6.986, -12.29], [-2.13, 2.158, -12.216], [0.172, 4.856, -11.954], [-5.482, 8.004, -11.939], [-4.046, 4.225, -11.673], [-4.053, 9.995, -12.107], [-1.998, 6.895, -9.848], [2.005, 7.03, -9.876], [-5.88, 6.972, -9.807], [0.044, 5.717, -9.663], [-3.916, 11.183, -9.94], [-3.963, 5.607, -9.628], [-2.01, 8.293, -7.899], [-1.94, 2.753, -7.882], [-5.87, 8.306, -7.858], [0.028, 4.167, -7.827], [-3.931, 9.766, -7.927], [-3.947, 4.107, -7.771], [-3.933, 5.61, -5.868], [-1.979, 6.953, -5.913], [0.008, 0.036, -5.915], [-5.892, 6.955, -5.897], [0.002, 5.628, -5.881], [1.981, 6.956, -5.911], [-3.93, 4.171, -3.931], [-1.965, 8.293, -3.931], [-3.93, 9.732, -3.931], [-5.896, 8.293, -3.931], [0.0, 4.171, -3.931], [-1.965, 2.732, -3.931], [-3.93, 5.61, -1.965], [-1.965, 6.951, -1.965], [0.0, 0.049, -1.965], [-5.896, 6.951, -1.965], [0.0, 5.61, -1.965], [1.965, 6.951, -1.965], [-3.93, 4.171, 0.0], [-1.965, 8.293, 0.0], [-3.93, 9.732, 0.0], [-5.896, 8.293, 0.0], [0.0, 4.171, 0.0], [-1.965, 2.732, 0.0], [-3.93, 5.61, 1.965], [-1.965, 6.951, 1.965], [0.0, 0.049, 1.965], [-5.896, 6.951, 1.965], [0.0, 5.61, 1.965], [1.965, 6.951, 1.965], [-3.93, 4.171, 3.931], [-1.965, 8.293, 3.931], [-3.93, 9.732, 3.931], [-5.896, 8.293, 3.931], [0.0, 4.171, 3.931], [-1.965, 2.732, 3.931], [-3.94, 5.602, 5.89], [-1.979, 6.942, 5.885], [0.0, 0.034, 5.922], [-5.898, 6.952, 5.876], [-0.0, 5.61, 5.904], [1.972, 6.955, 5.916], [-3.946, 4.104, 7.809], [0.009, 4.175, 7.874], [-3.936, 9.759, 7.921], [-5.878, 8.296, 7.839], [-2.007, 8.269, 7.865], [-1.953, 2.727, 7.915], [-3.945, 5.551, 9.727], [-0.013, 5.731, 9.76], [-5.86, 6.97, 9.793], [-2.025, 6.971, 9.865], [-3.93, 11.27, 9.869], [1.96, 7.031, 9.96], [-3.925, 3.902, 11.686], [-5.397, 8.581, 11.455], [0.153, 4.14, 11.696], [-2.305, 8.372, 11.723], [-1.889, 2.548, 11.999], [-3.805, 10.308, 12.151], [-4.166, 6.868, 12.7], [0.876, 5.895, 13.39], [-1.4, 6.652, 13.308], [-3.244, 4.913, 13.845], [-0.383, 0.887, 13.712], [1.478, 2.738, 13.634], [-0.732, 3.748, 14.244], [-1.792, 8.905, 14.368], [-5.503, 6.337, 14.859], [-2.142, 1.824, 15.666], [-3.143, 7.168, 15.544], [-3.778, 3.477, 15.659], [0.262, 1.319, 15.912], [0.385, 5.462, 15.787], [-1.88, 5.122, 16.372], [1.438, 3.319, 16.081], [-5.583, 4.374, 16.858], [-4.162, 9.561, 16.925], [-4.489, 7.158, 17.649], [1.699, 5.461, 17.769], [0.576, 0.62, 18.017], [-3.272, 3.21, 17.916], [-0.641, 4.298, 18.365], [-1.992, 7.926, 18.338], [-2.674, 5.682, 19.158], [1.324, 3.006, 19.221], [-5.234, 4.787, 19.452], [-0.05, 6.665, 19.454], [-1.346, 2.028, 19.389], [-3.937, 9.388, 19.448], [-3.276, 3.436, 20.869], [0.641, 0.676, 20.789], [-1.983, 7.996, 20.906], [-0.682, 4.359, 20.872], [1.967, 5.249, 20.811], [-4.585, 7.102, 20.732], [-0.006, 6.676, 22.256], [-3.908, 9.389, 22.316], [-2.64, 5.751, 22.306], [-1.324, 2.103, 22.299], [1.306, 2.957, 22.23], [-5.268, 4.793, 22.255]]}, "structure_relaxed_in_r2scan": {"lattice_angstrom": [[3.93, 5.561, 0.0], [-7.861, 5.561, 0.0], [-3.371, 1.726, 41.27]], "species": ["Ga", "Pt", "Pt", "Pt", "Pt", "Pt", "Pt", "Pt", "Pt", "P", "Pt", "P", "Pt", "Ga", "Ga", "Pt", "P", "Pt", "Pt", "Pt", "Pt", "Pt", "Pt", "Ga", "Ga", "As", "Ga", "As", "As", "P", "P", "P", "Ga", "Ga", "Ga", "Ga", "Ga", "Ga", "As", "As", "As", "Ga", "P", "Ga", "P", "Ga", "P", "As", "Ga", "As", "Ga", "As", "Ga", "Ga", "P", "Ga", "P", "Ga", "P", "As", "Ga", "As", "Ga", "As", "Ga", "Ga", "P", "Ga", "P", "Ga", "P", "As", "Ga", "As", "Ga", "As", "Ga", "Ga", "P", "Ga", "P", "Ga", "P", "As", "As", "As", "Ga", "Ga", "Ga", "Ga", "Ga", "P", "P", "Ga", "P", "As", "Pt", "As", "Pt", "Pt", "As", "Ga", "Pt", "Ga", "Pt", "Pt", "Ga", "Pt", "Pt", "Pt", "Pt", "Ga", "P", "P", "P", "Pt", "Pt", "Pt", "Ga", "Pt", "Pt", "Pt", "Pt", "Ga", "Ga", "Pt", "Pt", "Pt", "Pt", "Pt", "Pt", "Pt", "Pt", "Pt", "Pt", "Pt", "Pt", "Pt", "Pt", "Pt", "Pt", "Pt", "Pt"], "cartesian_positions_angstrom": [[-1.257, 5.294, -18.0], [1.362, 6.292, -17.436], [-2.502, 9.028, -17.729], [-3.781, 4.543, -17.681], [-5.204, 8.174, -17.569], [0.023, 1.904, -17.393], [-0.969, 6.924, -16.141], [-5.685, 5.897, -16.072], [-4.412, 10.509, -16.301], [-1.68, 1.858, -15.665], [-0.982, 4.066, -15.68], [-1.901, 9.107, -15.573], [-3.584, 3.349, -14.96], [-3.045, 5.753, -15.565], [1.454, 3.753, -15.578], [-3.89, 8.084, -15.097], [-6.484, 6.616, -14.062], [0.105, 6.538, -13.614], [0.305, 2.913, -13.31], [2.979, 6.09, -13.861], [-4.379, 6.093, -13.256], [-1.929, 9.18, -13.202], [-1.975, 4.586, -13.042], [-2.131, 6.985, -12.241], [-2.115, 2.161, -12.194], [0.222, 4.86, -11.962], [-5.497, 8.004, -11.905], [-4.017, 4.222, -11.678], [-4.05, 9.966, -12.13], [-1.982, 6.874, -9.812], [2.027, 7.023, -9.857], [-5.878, 6.962, -9.785], [0.078, 5.712, -9.651], [-3.897, 11.158, -9.953], [-3.953, 5.597, -9.633], [-2.001, 8.285, -7.883], [-1.932, 2.747, -7.868], [-5.866, 8.299, -7.844], [0.037, 4.164, -7.82], [-3.923, 9.76, -7.927], [-3.939, 4.105, -7.771], [-3.931, 5.608, -5.868], [-1.973, 6.951, -5.906], [0.011, 0.035, -5.918], [-5.887, 6.952, -5.89], [0.007, 5.629, -5.88], [1.986, 6.955, -5.906], [-3.93, 4.171, -3.931], [-1.965, 8.293, -3.931], [-3.93, 9.732, -3.931], [-5.896, 8.293, -3.931], [0.0, 4.171, -3.931], [-1.965, 2.732, -3.931], [-3.93, 5.61, -1.965], [-1.965, 6.951, -1.965], [0.0, 0.049, -1.965], [-5.896, 6.951, -1.965], [0.0, 5.61, -1.965], [1.965, 6.951, -1.965], [-3.93, 4.171, 0.0], [-1.965, 8.293, 0.0], [-3.93, 9.732, 0.0], [-5.896, 8.293, 0.0], [0.0, 4.171, 0.0], [-1.965, 2.732, 0.0], [-3.93, 5.61, 1.965], [-1.965, 6.951, 1.965], [0.0, 0.049, 1.965], [-5.896, 6.951, 1.965], [0.0, 5.61, 1.965], [1.965, 6.951, 1.965], [-3.93, 4.171, 3.931], [-1.965, 8.293, 3.931], [-3.93, 9.732, 3.931], [-5.896, 8.293, 3.931], [0.0, 4.171, 3.931], [-1.965, 2.732, 3.931], [-3.941, 5.599, 5.891], [-1.979, 6.939, 5.889], [-0.002, 0.036, 5.918], [-5.897, 6.949, 5.884], [-0.0, 5.608, 5.902], [1.972, 6.95, 5.915], [-3.946, 4.1, 7.811], [-0.003, 4.175, 7.876], [-3.94, 9.755, 7.922], [-5.893, 8.293, 7.844], [-2.01, 8.266, 7.858], [-1.954, 2.709, 7.912], [-3.961, 5.543, 9.732], [-0.015, 5.731, 9.758], [-5.877, 6.945, 9.8], [-2.036, 6.954, 9.845], [-3.948, 11.242, 9.893], [1.95, 7.027, 9.96], [-3.918, 3.911, 11.691], [-5.397, 8.602, 11.419], [0.155, 4.157, 11.707], [-2.274, 8.389, 11.685], [-1.901, 2.564, 11.983], [-3.811, 10.264, 12.234], [-4.175, 6.868, 12.643], [0.858, 5.854, 13.425], [-1.399, 6.693, 13.334], [-3.233, 4.946, 13.821], [-0.412, 0.905, 13.711], [1.457, 2.707, 13.584], [-0.746, 3.708, 14.269], [-1.772, 8.957, 14.366], [-5.506, 6.352, 14.84], [-2.189, 1.815, 15.68], [-3.137, 7.178, 15.508], [-3.734, 3.528, 15.666], [0.221, 1.359, 15.902], [0.365, 5.432, 15.779], [-1.902, 5.109, 16.342], [1.488, 3.306, 16.028], [-5.53, 4.432, 16.868], [-4.126, 9.579, 16.907], [-4.456, 7.187, 17.627], [1.703, 5.426, 17.736], [0.606, 0.643, 17.984], [-3.282, 3.21, 17.948], [-0.656, 4.312, 18.346], [-1.966, 7.965, 18.344], [-2.648, 5.725, 19.174], [1.32, 3.026, 19.22], [-5.239, 4.826, 19.462], [-0.008, 6.648, 19.449], [-1.325, 2.027, 19.383], [-3.96, 9.429, 19.437], [-3.291, 3.443, 20.834], [0.647, 0.689, 20.78], [-1.98, 8.03, 20.881], [-0.68, 4.352, 20.847], [1.982, 5.27, 20.818], [-4.574, 7.129, 20.715], [-0.019, 6.676, 22.25], [-3.894, 9.394, 22.311], [-2.644, 5.756, 22.242], [-1.37, 2.099, 22.275], [1.302, 2.944, 22.198], [-5.26, 4.792, 22.247]]}}, {"contact_face": "(110)", "contact_strains_percent": [-0.2, -0.2], "area_angstrom2": 43.7, "formula": "As14Ga29P13Pt35", "electron_barrier_eV": 1.17, "hole_barrier_eV": 0.64, "interface_energy_J_per_m2": -0.87, "k_mesh": [4, 4, 1], "largest_force_eV_per_angstrom": 0.088, "relaxation_settled": true, "thickest_mixed_layer_angstrom": 4.5, "contact_atoms": 35, "contact_atoms_over_3.6_angstrom_from_the_semiconductors": 5, "structure_from_the_learned_potential": {"lattice_angstrom": [[3.93, 5.561, 0.0], [-3.93, 5.561, 0.0], [-1.613, 0.135, 38.984]], "species": ["Pt", "Pt", "Pt", "Pt", "Pt", "As", "As", "Pt", "Pt", "Ga", "Ga", "Pt", "Pt", "P", "P", "Pt", "Pt", "Pt", "Ga", "Ga", "Ga", "Ga", "As", "As", "Ga", "P", "Ga", "P", "As", "Ga", "As", "Ga", "Ga", "P", "Ga", "P", "As", "Ga", "As", "Ga", "Ga", "P", "Ga", "P", "As", "Ga", "As", "Ga", "Ga", "P", "Ga", "P", "As", "As", "Ga", "Ga", "Ga", "Ga", "P", "P", "As", "Ga", "Pt", "As", "Pt", "Pt", "Pt", "Ga", "Pt", "Ga", "Pt", "Pt", "Ga", "Ga", "P", "Pt", "Pt", "Pt", "Pt", "Pt", "Pt", "Pt", "Pt", "Pt", "Pt", "Pt", "Pt", "Pt", "Pt", "Pt", "Pt"], "cartesian_positions_angstrom": [[-1.305, 6.08, -15.904], [-1.341, 3.337, -15.863], [-1.43, 8.842, -15.836], [2.424, 6.14, -15.744], [0.659, 10.371, -14.572], [0.564, 3.045, -14.454], [0.471, 6.316, -14.319], [-0.542, 1.243, -13.221], [-0.67, 8.245, -13.225], [1.788, 8.723, -13.196], [-2.035, 6.107, -12.802], [1.259, 4.63, -12.784], [-1.089, 4.373, -11.237], [-1.074, 9.211, -11.152], [-0.204, 2.2, -11.082], [2.478, 5.866, -10.665], [0.92, 8.104, -10.39], [-1.833, 7.16, -10.311], [-3.129, 5.093, -9.757], [0.225, 5.789, -9.611], [-1.972, 8.206, -8.02], [1.885, 8.302, -7.96], [0.011, 4.124, -7.841], [-0.048, 9.75, -7.698], [0.014, 0.118, -5.821], [-1.94, 6.964, -5.928], [0.007, 5.592, -5.894], [1.963, 6.957, -5.941], [0.0, 9.732, -3.931], [-1.965, 8.293, -3.931], [0.0, 4.171, -3.931], [1.965, 8.293, -3.931], [0.0, 0.049, -1.965], [-1.965, 6.951, -1.965], [0.0, 5.61, -1.965], [1.965, 6.951, -1.965], [0.0, 9.732, 0.0], [-1.965, 8.293, 0.0], [0.0, 4.171, 0.0], [1.965, 8.293, 0.0], [0.0, 0.049, 1.965], [-1.965, 6.951, 1.965], [0.0, 5.61, 1.965], [1.965, 6.951, 1.965], [0.0, 9.732, 3.931], [-1.965, 8.293, 3.931], [0.0, 4.171, 3.931], [1.965, 8.293, 3.931], [-0.014, 0.034, 5.901], [-1.976, 6.934, 5.903], [0.007, 5.616, 5.891], [1.969, 6.96, 5.883], [-0.039, 9.672, 7.847], [0.042, 4.171, 7.858], [1.987, 8.358, 7.805], [-1.992, 8.226, 7.908], [-0.002, 5.719, 9.712], [-0.085, 11.107, 9.79], [1.992, 7.03, 9.73], [-2.049, 6.881, 9.87], [-0.775, 9.879, 11.938], [2.296, 7.89, 11.923], [-1.772, 7.57, 12.057], [-0.082, 5.586, 12.203], [-2.47, 4.581, 12.829], [-0.001, 3.46, 13.417], [1.996, 5.967, 13.53], [-3.196, 6.7, 14.092], [-1.325, 8.868, 14.389], [1.027, 8.214, 14.441], [-0.837, 5.849, 14.785], [-0.942, 2.009, 15.748], [2.854, 5.014, 16.162], [-1.111, 7.604, 16.475], [-1.022, 4.365, 16.496], [0.914, 8.999, 17.241], [0.911, 6.22, 17.234], [0.911, 3.432, 17.336], [-3.057, 6.197, 17.34], [2.853, 4.808, 18.823], [-1.092, 2.009, 18.821], [-1.057, 4.884, 18.785], [-1.044, 7.654, 18.913], [0.927, 6.24, 20.269], [0.932, 9.016, 20.255], [-3.059, 6.222, 20.252], [0.88, 3.44, 20.277], [-1.036, 7.647, 21.714], [2.832, 4.831, 21.711], [-1.069, 2.026, 21.707], [-1.016, 4.86, 21.611]]}, "structure_relaxed_in_r2scan": {"lattice_angstrom": [[3.93, 5.561, 0.0], [-3.93, 5.561, 0.0], [-1.617, 0.143, 38.933]], "species": ["Pt", "Pt", "Pt", "Pt", "Pt", "As", "As", "Pt", "Pt", "Ga", "Ga", "Pt", "Pt", "P", "P", "Pt", "Pt", "Pt", "Ga", "Ga", "Ga", "Ga", "As", "As", "Ga", "P", "Ga", "P", "As", "Ga", "As", "Ga", "Ga", "P", "Ga", "P", "As", "Ga", "As", "Ga", "Ga", "P", "Ga", "P", "As", "Ga", "As", "Ga", "Ga", "P", "Ga", "P", "As", "As", "Ga", "Ga", "Ga", "Ga", "P", "P", "As", "Ga", "Pt", "As", "Pt", "Pt", "Pt", "Ga", "Pt", "Ga", "Pt", "Pt", "Ga", "Ga", "P", "Pt", "Pt", "Pt", "Pt", "Pt", "Pt", "Pt", "Pt", "Pt", "Pt", "Pt", "Pt", "Pt", "Pt", "Pt", "Pt"], "cartesian_positions_angstrom": [[-1.312, 6.054, -15.873], [-1.338, 3.326, -15.836], [-1.434, 8.812, -15.824], [2.424, 6.134, -15.778], [0.631, 10.335, -14.591], [0.571, 3.07, -14.444], [0.496, 6.296, -14.325], [-0.527, 1.237, -13.21], [-0.695, 8.239, -13.176], [1.766, 8.677, -13.232], [-2.023, 6.055, -12.859], [1.222, 4.622, -12.733], [-1.105, 4.34, -11.259], [-0.993, 9.201, -11.088], [-0.23, 2.193, -11.081], [2.49, 5.833, -10.646], [0.981, 8.061, -10.31], [-1.866, 7.194, -10.349], [-3.096, 5.077, -9.785], [0.198, 5.767, -9.665], [-1.972, 8.222, -8.034], [1.882, 8.312, -7.892], [-0.006, 4.137, -7.847], [-0.051, 9.781, -7.708], [0.025, 0.125, -5.816], [-1.94, 6.984, -5.932], [-0.003, 5.594, -5.885], [1.957, 6.948, -5.909], [0.0, 9.732, -3.931], [-1.965, 8.293, -3.931], [0.0, 4.171, -3.931], [1.965, 8.293, -3.931], [0.0, 0.049, -1.965], [-1.965, 6.951, -1.965], [0.0, 5.61, -1.965], [1.965, 6.951, -1.965], [0.0, 9.732, 0.0], [-1.965, 8.293, 0.0], [0.0, 4.171, 0.0], [1.965, 8.293, 0.0], [0.0, 0.049, 1.965], [-1.965, 6.951, 1.965], [0.0, 5.61, 1.965], [1.965, 6.951, 1.965], [0.0, 9.732, 3.931], [-1.965, 8.293, 3.931], [0.0, 4.171, 3.931], [1.965, 8.293, 3.931], [-0.015, 0.034, 5.902], [-1.977, 6.932, 5.901], [0.008, 5.614, 5.898], [1.97, 6.965, 5.883], [-0.046, 9.68, 7.843], [0.042, 4.175, 7.859], [1.985, 8.364, 7.793], [-2.0, 8.22, 7.896], [0.002, 5.71, 9.745], [-0.086, 11.117, 9.79], [1.987, 7.031, 9.711], [-2.043, 6.878, 9.855], [-0.767, 9.887, 11.95], [2.275, 7.899, 11.892], [-1.769, 7.564, 12.049], [-0.048, 5.6, 12.242], [-2.458, 4.593, 12.808], [-0.056, 3.459, 13.426], [2.095, 5.999, 13.543], [-3.211, 6.712, 14.07], [-1.369, 8.846, 14.378], [1.007, 8.232, 14.443], [-0.839, 5.876, 14.792], [-0.968, 2.012, 15.77], [2.831, 5.007, 16.16], [-1.104, 7.636, 16.47], [-1.003, 4.414, 16.516], [0.928, 9.001, 17.243], [0.911, 6.221, 17.262], [0.899, 3.413, 17.356], [-3.037, 6.179, 17.292], [2.865, 4.83, 18.808], [-1.072, 2.016, 18.827], [-1.055, 4.847, 18.8], [-1.031, 7.649, 18.902], [0.933, 6.232, 20.249], [0.92, 9.01, 20.243], [-3.047, 6.22, 20.227], [0.909, 3.431, 20.263], [-1.052, 7.628, 21.678], [2.846, 4.832, 21.671], [-1.061, 2.028, 21.702], [-1.025, 4.838, 21.58]]}}, {"contact_face": "(100)", "contact_strains_percent": [5.8, -0.2], "area_angstrom2": 65.6, "formula": "As21Ga46P26Pt55", "electron_barrier_eV": 1.12, "hole_barrier_eV": 0.69, "interface_energy_J_per_m2": -0.77, "rough_electron_barriers_at_the_semiconductors_upper_and_lower_faces_from_the_field_in_its_middle_eV": [1.19, 1.05], "k_mesh": [6, 2, 1], "largest_force_eV_per_angstrom": 0.106, "relaxation_settled": true, "thickest_mixed_layer_angstrom": 6.4, "contact_atoms": 55, "contact_atoms_over_3.6_angstrom_from_the_semiconductors": 12, "structure_from_the_learned_potential": {"lattice_angstrom": [[0.0, 5.561, 0.0], [-11.791, 0.0, 0.0], [4.066, 0.668, 42.646]], "species": ["P", "Ga", "P", "Pt", "Pt", "Pt", "Pt", "Pt", "P", "Pt", "Pt", "Pt", "Ga", "Ga", "Ga", "Pt", "Pt", "Ga", "Pt", "P", "Pt", "Pt", "Ga", "Pt", "Pt", "As", "As", "Pt", "As", "P", "P", "P", "Ga", "Ga", "Ga", "Ga", "Ga", "Ga", "As", "As", "As", "Ga", "P", "Ga", "P", "Ga", "P", "As", "Ga", "As", "Ga", "As", "Ga", "Ga", "P", "Ga", "P", "Ga", "P", "As", "Ga", "As", "Ga", "As", "Ga", "Ga", "P", "Ga", "P", "Ga", "P", "As", "Ga", "As", "Ga", "As", "Ga", "Ga", "P", "Ga", "P", "Ga", "P", "As", "As", "As", "Ga", "Ga", "Ga", "Ga", "Ga", "Ga", "P", "P", "P", "Ga", "Ga", "Ga", "As", "As", "As", "P", "Pt", "P", "P", "Ga", "Pt", "Pt", "Pt", "Pt", "Pt", "Pt", "Ga", "Ga", "Ga", "P", "Pt", "Pt", "Pt", "Pt", "Pt", "Pt", "Pt", "Pt", "Pt", "Pt", "Pt", "Pt", "Pt", "Pt", "Pt", "Pt", "Pt", "Pt", "Pt", "Pt", "Pt", "Pt", "Pt", "Pt", "Pt", "Pt", "Pt", "Pt", "Pt", "Pt", "Pt", "Pt"], "cartesian_positions_angstrom": [[-10.934, 2.921, -17.599], [-7.727, 1.0, -17.296], [-10.722, 5.141, -17.343], [-4.902, 1.249, -17.229], [-2.074, 4.153, -17.381], [-2.051, 1.451, -17.254], [-4.94, 3.96, -17.048], [-7.661, 3.458, -16.726], [-3.458, 5.468, -16.115], [-11.452, 1.342, -15.992], [-9.23, 5.338, -15.486], [-6.475, 5.653, -15.201], [-5.881, 2.59, -15.09], [-9.366, 2.597, -15.155], [-1.867, 3.135, -15.09], [-1.964, 0.632, -14.527], [-4.133, 4.23, -14.191], [-11.49, 5.216, -13.771], [0.016, 2.561, -13.566], [-7.064, 0.787, -13.131], [-9.425, 4.009, -13.013], [-9.319, 1.239, -13.04], [-3.726, 0.922, -12.834], [-5.55, 2.455, -12.241], [-1.274, 0.478, -11.936], [-7.274, 4.358, -11.954], [-3.652, 4.019, -11.705], [-1.366, 3.321, -11.223], [-10.669, 2.917, -11.262], [-9.91, 1.21, -9.792], [-5.868, 1.547, -10.003], [-1.952, 1.5, -9.822], [-7.753, 5.658, -9.909], [-0.134, 5.398, -9.804], [-3.971, 5.737, -9.812], [-9.81, 2.657, -7.867], [-5.877, 2.791, -7.957], [-1.963, 2.741, -7.783], [-7.878, 4.187, -7.94], [-3.909, 4.217, -7.881], [-11.769, 4.11, -7.784], [-7.842, 0.026, -5.922], [-9.803, 1.375, -5.875], [-3.958, 0.052, -5.891], [-5.901, 1.422, -5.954], [0.017, 0.06, -5.872], [-1.976, 1.364, -5.862], [-7.861, 4.171, -3.931], [-9.826, 2.732, -3.931], [-3.93, 4.171, -3.931], [-5.896, 2.732, -3.931], [0.0, 4.171, -3.931], [-1.965, 2.732, -3.931], [-7.861, 0.049, -1.965], [-9.826, 1.39, -1.965], [-3.93, 0.049, -1.965], [-5.896, 1.39, -1.965], [0.0, 0.049, -1.965], [-1.965, 1.39, -1.965], [-7.861, 4.171, 0.0], [-9.826, 2.732, 0.0], [-3.93, 4.171, 0.0], [-5.896, 2.732, 0.0], [0.0, 4.171, 0.0], [-1.965, 2.732, 0.0], [-7.861, 0.049, 1.965], [-9.826, 1.39, 1.965], [-3.93, 0.049, 1.965], [-5.896, 1.39, 1.965], [0.0, 0.049, 1.965], [-1.965, 1.39, 1.965], [-7.861, 4.171, 3.931], [-9.826, 2.732, 3.931], [-3.93, 4.171, 3.931], [-5.896, 2.732, 3.931], [0.0, 4.171, 3.931], [-1.965, 2.732, 3.931], [-7.864, 0.039, 5.903], [-9.83, 1.378, 5.88], [-3.934, 0.042, 5.903], [-5.899, 1.386, 5.888], [-0.005, 0.036, 5.906], [-1.97, 1.384, 5.89], [-7.873, 4.167, 7.876], [-0.001, 4.166, 7.878], [-3.932, 4.171, 7.883], [-9.831, 2.725, 7.835], [-5.904, 2.739, 7.843], [-1.968, 2.735, 7.849], [-11.784, 5.62, 9.841], [-7.891, 5.595, 9.863], [-3.917, 5.606, 9.867], [-5.911, 1.333, 9.766], [-9.838, 1.412, 9.797], [-1.953, 1.386, 9.804], [-9.936, 2.847, 11.69], [-5.963, 2.639, 11.71], [-1.864, 2.763, 11.732], [-3.946, 4.046, 11.797], [-7.909, 4.205, 11.885], [-0.023, 4.395, 11.925], [-10.01, 1.75, 13.766], [-8.319, 5.78, 13.883], [-6.393, 1.508, 13.822], [-1.478, 1.829, 13.899], [-3.669, 4.707, 14.112], [-11.636, 5.675, 14.147], [-6.37, 3.813, 14.241], [-10.308, 3.486, 15.206], [-1.678, 3.581, 15.273], [-5.268, 0.502, 15.56], [-2.482, 0.707, 15.57], [-8.038, 3.417, 16.119], [-5.065, 3.19, 16.152], [-8.092, 0.612, 16.284], [-11.321, 0.502, 16.43], [-9.826, 2.004, 17.525], [-0.899, 2.023, 17.537], [-9.778, 4.778, 17.642], [-3.747, 4.744, 17.599], [-6.662, 1.981, 17.768], [-6.63, 4.745, 17.786], [-0.949, 4.747, 17.642], [-3.726, 1.918, 17.701], [-5.184, 0.558, 19.708], [-2.338, 0.563, 19.652], [-11.272, 0.6, 19.62], [-8.245, 0.586, 19.643], [-5.16, 3.343, 19.721], [-2.325, 3.343, 19.581], [-11.258, 3.355, 19.576], [-8.263, 3.356, 19.604], [-3.76, 4.705, 21.632], [-0.92, 4.726, 21.517], [-9.741, 4.758, 21.446], [-6.696, 4.734, 21.55], [-3.772, 1.927, 21.634], [-0.933, 1.967, 21.536], [-9.707, 1.969, 21.455], [-6.687, 1.965, 21.564], [-2.299, 3.294, 23.573], [-11.24, 3.354, 23.358], [-8.329, 3.377, 23.37], [-5.118, 3.312, 23.652], [-2.355, 0.474, 23.561], [-11.211, 0.589, 23.308], [-8.157, 0.606, 23.465], [-5.171, 0.529, 23.618]]}, "structure_relaxed_in_r2scan": {"lattice_angstrom": [[0.0, 5.561, 0.0], [-11.791, 0.0, 0.0], [4.073, 0.691, 42.526]], "species": ["P", "Ga", "P", "Pt", "Pt", "Pt", "Pt", "Pt", "P", "Pt", "Pt", "Pt", "Ga", "Ga", "Ga", "Pt", "Pt", "Ga", "Pt", "P", "Pt", "Pt", "Ga", "Pt", "Pt", "As", "As", "Pt", "As", "P", "P", "P", "Ga", "Ga", "Ga", "Ga", "Ga", "Ga", "As", "As", "As", "Ga", "P", "Ga", "P", "Ga", "P", "As", "Ga", "As", "Ga", "As", "Ga", "Ga", "P", "Ga", "P", "Ga", "P", "As", "Ga", "As", "Ga", "As", "Ga", "Ga", "P", "Ga", "P", "Ga", "P", "As", "Ga", "As", "Ga", "As", "Ga", "Ga", "P", "Ga", "P", "Ga", "P", "As", "As", "As", "Ga", "Ga", "Ga", "Ga", "Ga", "Ga", "P", "P", "P", "Ga", "Ga", "Ga", "As", "As", "As", "P", "Pt", "P", "P", "Ga", "Pt", "Pt", "Pt", "Pt", "Pt", "Pt", "Ga", "Ga", "Ga", "P", "Pt", "Pt", "Pt", "Pt", "Pt", "Pt", "Pt", "Pt", "Pt", "Pt", "Pt", "Pt", "Pt", "Pt", "Pt", "Pt", "Pt", "Pt", "Pt", "Pt", "Pt", "Pt", "Pt", "Pt", "Pt", "Pt", "Pt", "Pt", "Pt", "Pt", "Pt", "Pt"], "cartesian_positions_angstrom": [[-10.909, 2.902, -17.635], [-7.712, 1.031, -17.326], [-10.741, 5.133, -17.391], [-4.896, 1.23, -17.25], [-2.165, 4.11, -17.363], [-2.07, 1.394, -17.237], [-4.952, 3.924, -17.005], [-7.665, 3.482, -16.763], [-3.504, 5.458, -16.113], [-11.438, 1.327, -15.989], [-9.229, 5.336, -15.508], [-6.452, 5.698, -15.214], [-5.927, 2.601, -15.094], [-9.362, 2.601, -15.165], [-1.753, 3.07, -15.163], [-2.006, 0.587, -14.536], [-4.159, 4.228, -14.151], [-11.451, 5.278, -13.808], [-0.002, 2.539, -13.514], [-7.077, 0.798, -13.142], [-9.443, 4.008, -13.04], [-9.314, 1.253, -13.051], [-3.728, 0.959, -12.828], [-5.561, 2.476, -12.209], [-1.291, 0.404, -11.964], [-7.314, 4.373, -11.949], [-3.644, 4.027, -11.673], [-1.372, 3.281, -11.191], [-10.653, 2.923, -11.256], [-9.903, 1.241, -9.768], [-5.878, 1.548, -9.986], [-1.93, 1.465, -9.834], [-7.768, 5.651, -9.909], [-0.064, 5.356, -9.859], [-3.966, 5.753, -9.821], [-9.808, 2.665, -7.838], [-5.875, 2.789, -7.948], [-1.947, 2.732, -7.798], [-7.871, 4.196, -7.922], [-3.902, 4.213, -7.893], [-11.766, 4.124, -7.788], [-7.84, 0.033, -5.914], [-9.8, 1.376, -5.862], [-3.948, 0.052, -5.898], [-5.897, 1.42, -5.948], [0.016, 0.062, -5.877], [-1.971, 1.371, -5.868], [-7.861, 4.171, -3.931], [-9.826, 2.732, -3.931], [-3.93, 4.171, -3.931], [-5.896, 2.732, -3.931], [0.0, 4.171, -3.931], [-1.965, 2.732, -3.931], [-7.861, 0.049, -1.965], [-9.826, 1.39, -1.965], [-3.93, 0.049, -1.965], [-5.896, 1.39, -1.965], [0.0, 0.049, -1.965], [-1.965, 1.39, -1.965], [-7.861, 4.171, 0.0], [-9.826, 2.732, 0.0], [-3.93, 4.171, 0.0], [-5.896, 2.732, 0.0], [0.0, 4.171, 0.0], [-1.965, 2.732, 0.0], [-7.861, 0.049, 1.965], [-9.826, 1.39, 1.965], [-3.93, 0.049, 1.965], [-5.896, 1.39, 1.965], [0.0, 0.049, 1.965], [-1.965, 1.39, 1.965], [-7.861, 4.171, 3.931], [-9.826, 2.732, 3.931], [-3.93, 4.171, 3.931], [-5.896, 2.732, 3.931], [0.0, 4.171, 3.931], [-1.965, 2.732, 3.931], [-7.862, 0.042, 5.909], [-9.829, 1.381, 5.886], [-3.931, 0.046, 5.908], [-5.897, 1.389, 5.887], [-0.004, 0.037, 5.91], [-1.966, 1.387, 5.895], [-7.872, 4.168, 7.886], [0.001, 4.164, 7.886], [-3.927, 4.171, 7.887], [-9.829, 2.722, 7.842], [-5.898, 2.738, 7.842], [-1.966, 2.729, 7.858], [-11.787, 5.607, 9.861], [-7.884, 5.606, 9.873], [-3.907, 5.609, 9.87], [-5.9, 1.34, 9.763], [-9.841, 1.411, 9.815], [-1.944, 1.392, 9.823], [-9.915, 2.857, 11.696], [-5.948, 2.642, 11.705], [-1.861, 2.749, 11.768], [-3.931, 4.059, 11.809], [-7.883, 4.191, 11.887], [-0.02, 4.38, 11.947], [-10.026, 1.769, 13.801], [-8.329, 5.81, 13.841], [-6.411, 1.517, 13.797], [-1.502, 1.794, 13.956], [-3.69, 4.698, 14.131], [-11.592, 5.667, 14.181], [-6.404, 3.781, 14.283], [-10.313, 3.464, 15.27], [-1.676, 3.597, 15.292], [-5.316, 0.504, 15.56], [-2.545, 0.688, 15.628], [-8.04, 3.394, 16.178], [-5.083, 3.218, 16.21], [-8.066, 0.59, 16.284], [-11.321, 0.544, 16.482], [-9.776, 1.985, 17.562], [-0.916, 2.037, 17.524], [-9.758, 4.782, 17.641], [-3.793, 4.757, 17.66], [-6.636, 1.958, 17.785], [-6.64, 4.741, 17.826], [-0.971, 4.776, 17.64], [-3.763, 1.918, 17.769], [-5.23, 0.564, 19.736], [-2.353, 0.563, 19.647], [-11.256, 0.616, 19.607], [-8.208, 0.585, 19.68], [-5.188, 3.34, 19.758], [-2.339, 3.34, 19.569], [-11.262, 3.363, 19.518], [-8.23, 3.35, 19.614], [-3.732, 4.73, 21.554], [-0.902, 4.723, 21.42], [-9.772, 4.762, 21.372], [-6.704, 4.731, 21.564], [-3.736, 1.942, 21.57], [-0.901, 1.978, 21.457], [-9.719, 1.973, 21.392], [-6.7, 1.962, 21.594], [-2.256, 3.328, 23.454], [-11.249, 3.366, 23.258], [-8.399, 3.367, 23.294], [-5.08, 3.332, 23.517], [-2.327, 0.486, 23.441], [-11.222, 0.591, 23.208], [-8.236, 0.587, 23.405], [-5.125, 0.541, 23.521]]}}], "notes_on_the_results": {"notes": ["in all of its cells the two crystals have mixed, so the interface isn't abrupt: the barrier there is that of the mixed layer found, and not of the contact's own crystal and face, and the interface energy includes the heat of that reaction, as far as this thin cell and short search let it go", "the search could add or remove atoms at the chemical potentials given, as if from a reservoir, and the interface energy includes what that gained; had the two crystals been their only source, with pure elements left over or the alloy's proportions shifted, the same cells would give −0.81 J/m², or less if those elements reacted in turn"]}, "run_times": ["structure search with the learned potential PET-MAD, 4 runs (91 to 148 atoms): 295 to 741 s each on 16 vCPUs (AMD EPYC, Intel Xeon).", "r²SCAN relaxation in our DFT code, 3 runs (91 to 148 atoms): 62 to 199 s each on 16 vCPUs (AMD EPYC, Intel Xeon).", "r²SCAN single point in our DFT code (143 atoms): 1,034 s on 16 vCPUs (AMD EPYC).", "r²SCAN single point in our DFT code, 2 runs (91 to 148 atoms): 129 to 258 s each on 16 vCPUs (AMD EPYC)."]}